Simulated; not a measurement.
{"formula": "VRhZn", "space_group": "P4/nmm", "property": "surface energy and work function", "of": {"face": "(0 0 1)", "termination": "Zn, with Rh at 1.58 Å beneath it as cut"}, "method": {"name": "r²SCAN on a slab", "program": "dft", "known_error": "In our r²SCAN tests, work functions were 0.2 eV too low on average and up to 0.7 (37 faces of 16 crystals), and five elements' mean surface energies within 21% of measurement; compounds' are untested."}, "notes": ["The surface stress is rough: in our test on one face of a metal, it went from 0.8 to 1.9 N/m with the mesh and the thickness.", "The cut breaks 45.3 Zn–Zn (2.60 Å) bonds per nm², for the two new faces together.", "The slab is bare and stoichiometric. A learned potential (PET-OMat) chose its cut and starting positions, from which r²SCAN relaxed it. A reconstruction may have been missed, and no other thickness was tried."], "values": {"surface_energy_J_per_m2": 1.05, "work_function_eV": 3.21, "tensile_surface_stress_averaged_over_directions_N_per_m": 2.1, "outer_atoms_move_out_from_slab_middle_A": {"Zn": -0.04}}, "structure": {"origin_choice": 2, "cell": {"a": 2.972, "c": 9.097}, "sites": [["V", "2c", 0.25, 0.25, 0.0837], ["Rh", "2c", 0.25, 0.25, 0.7579], ["Zn", "2c", 0.25, 0.25, 0.4162]], "relaxed_in": "r²SCAN", "starting_structure": "a guess, made by putting other elements into another crystal's structure, and relaxing or resizing it with learned potentials", "slab": {"atoms": 12, "thickness_A": 18.2, "surface_cell": {"a": 2.97, "b": 2.97, "gamma": 90.0}}}, "ground_state": {"method": "r²SCAN", "program": "dft", "energy_above_hull_meV_per_atom": 6, "magnetic_order": "none"}, "run_times": {"this_property": ["The learned potential PET-OMat, first guess at the structure, which DFT may not use (6 atoms): 10 s on 4 vCPUs (AMD EPYC).", "The learned potential PET-OMat, screening and relaxations of candidate slabs, 3 runs (at most 112 atoms): from 39 s (1 face) to 2.2 min (14 faces) on 16 vCPUs (AMD EPYC), summing to 3.7 min.", "r²SCAN relaxation in a fixed cell, 5 runs (cell with vacuum): from 7 s (12 atoms, 169 k-points, 4 steps) to 2.1 min (60 atoms, 26 k-points, 5 steps) on 16 vCPUs, summing to 4.7 min.", "r²SCAN single point, 4 runs: from 19 s (6 atoms, 2,888 k-points) to 35 s (6 atoms, 2,622 k-points) on 4 vCPUs (AMD EPYC), summing to 1.7 min.", "r²SCAN single point, 5 runs: from 18 s (12 atoms, 1,254 k-points) to 97 s (60 atoms, 57 k-points, cell with vacuum) on 16 vCPUs (AMD EPYC), summing to 4.1 min.", "Together these used 3.5 vCPU-hours.", "These runs were for 5 cuts of its faces together."]}}